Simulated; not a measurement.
{"series": "Responses to fields and strains: Hf0.5Zr0.5O2 with n Ge on cation sites, in a cell of 32 formula units, stress-free", "what_changes": "the number n", "about": "These values are gathered from the members' own records, and the series may have further members that aren't given here. A pair of members is compared in the methods that have both. The methods disagree on it if two put it in opposite orders, each by more than any stated margin, and it's otherwise too close to tell if one is within that margin. Signs are counted likewise. A percentage is null where the mean size is within the margin. Agreement between methods doesn't show that they're right.", "quantities": [{"quantity": "the polar phase's mean static permittivity", "methods_and_checks": ["DFT, for one domain at 0 K, from structures that the learned potential PET-MAD proposed. Each functional has its own relaxations. Against measurements, the static permittivity of stress-free cells in r²SCAN+rVV10 had errors of −31 to +145% (8 values) in HfO2 and its alloys and −11 to +27% (6 values) in ZrO2 and its alloys."], "members": [{"member": "n = 0 (Hf16Zr16O64)", "r²SCAN+rVV10": 22.9, "r²SCAN": 23.6, "PBEsol": 24.2, "LDA": 22.7, "HSE06": 22.7}, {"member": "n = 1 (Zr16Hf15GeO64)", "r²SCAN+rVV10": 23.2, "r²SCAN": 24.1, "PBEsol": 24.5, "LDA": 23.0, "HSE06": 23.3}, {"member": "n = 2 (Hf15Zr15Ge2O64)", "r²SCAN+rVV10": 24.4, "r²SCAN": 25.7, "PBEsol": 25.5, "LDA": 23.7, "HSE06": 25.0}, {"member": "n = 3 (Zr15Hf14Ge3O64)", "note": "In HSE06 the polar cell lies 26% of the way from the pure phase to the tetragonal phase, so its piezoelectric constants can be far from an undistorted one's.", "r²SCAN+rVV10": 26.3, "r²SCAN": 28.2, "LDA": 25.0, "HSE06": 27.9}, {"member": "n = 6 (Hf13Zr13Ge6O64)", "note": "In r²SCAN+rVV10 and PBEsol the polar cell lies 26 to 29% of the way from the pure phase to the monoclinic phase, so its piezoelectric constants can be far from an undistorted one's. In r²SCAN+rVV10 and PBEsol the polar cell would deform if it were wholly free, so its permittivity is only that of a held cell.", "PBEsol": 35.1, "LDA": 26.7}, {"member": "n = 8 (Hf12Zr12Ge8O64)", "note": "No value in r²SCAN+rVV10. It relaxed to a structure nearer to the tetragonal phase."}, {"member": "n = 12 (Ge12Hf10Zr10O64)", "note": "No value in r²SCAN+rVV10. It relaxed to a structure nearer to the Pbcn phase."}]}, {"quantity": "the polar phase's e33, in C/m²", "methods_and_checks": ["DFT, for one domain at 0 K, from structures that the learned potential PET-MAD proposed. Each functional has its own relaxations. Signs are for an axis along the polarisation, as counted from the fluorite structure. This quantity wasn't checked against measurements in HfO2 or ZrO2."], "members": [{"member": "n = 0 (Hf16Zr16O64)", "r²SCAN+rVV10": -1.52, "r²SCAN": -1.37, "PBEsol": -1.44, "LDA": -1.61, "HSE06": -1.35}, {"member": "n = 1 (Zr16Hf15GeO64)", "r²SCAN+rVV10": -1.59, "r²SCAN": -1.47, "PBEsol": -1.51, "LDA": -1.67, "HSE06": -1.47}, {"member": "n = 2 (Hf15Zr15Ge2O64)", "r²SCAN+rVV10": -1.77, "r²SCAN": -1.75, "PBEsol": -1.65, "LDA": -1.75, "HSE06": -1.82}, {"member": "n = 3 (Zr15Hf14Ge3O64)", "note": "In HSE06 the polar cell lies 26% of the way from the pure phase to the tetragonal phase, so its piezoelectric constants can be far from an undistorted one's.", "r²SCAN+rVV10": -1.96, "r²SCAN": -2.18, "PBEsol": -1.76, "LDA": -1.82, "HSE06": -2.51}, {"member": "n = 6 (Hf13Zr13Ge6O64)", "note": "No value in r²SCAN+rVV10. It's unstable against some strain, so nothing that rests on its stiffness is given. In r²SCAN+rVV10 and PBEsol the polar cell lies 26 to 29% of the way from the pure phase to the monoclinic phase, so its piezoelectric constants can be far from an undistorted one's. In r²SCAN+rVV10 and PBEsol the polar cell would deform if it were wholly free.", "LDA": -1.63}, {"member": "n = 8 (Hf12Zr12Ge8O64)", "note": "No value in r²SCAN+rVV10. It relaxed to a structure nearer to the tetragonal phase."}, {"member": "n = 12 (Ge12Hf10Zr10O64)", "note": "No value in r²SCAN+rVV10. It relaxed to a structure nearer to the Pbcn phase."}], "agreement": {"margin": 0.015, "all methods": {"on_each_member's_sign": {"agree": 4, "disagree": 0}, "on_each_pair's_order": {"agree": 6, "disagree": 0}}, "r²SCAN+rVV10 against LDA": {"on_each_member's_sign": {"agree": 4, "disagree": 0}, "on_each_pair's_order": {"agree": 6, "disagree": 0}, "mean_difference": 0.0025, "mean_absolute_difference_as_percent_of_the_mean_size": 4.8, "mean_absolute_difference_in_changes_between_members_as_percent_of_their_mean_size": 111.3}, "r²SCAN against LDA": {"on_each_member's_sign": {"agree": 4, "disagree": 0}, "on_each_pair's_order": {"agree": 6, "disagree": 0}, "mean_difference": 0.02, "mean_absolute_difference_as_percent_of_the_mean_size": 11.7, "mean_absolute_difference_in_changes_between_members_as_percent_of_their_mean_size": 281.7}, "PBEsol against LDA": {"on_each_member's_sign": {"agree": 4, "disagree": 0}, "on_each_pair's_order": {"agree": 6, "disagree": 0}, "mean_difference": 0.123, "mean_absolute_difference_as_percent_of_the_mean_size": 7.2, "mean_absolute_difference_in_changes_between_members_as_percent_of_their_mean_size": 54.9}, "HSE06 against LDA": {"on_each_member's_sign": {"agree": 4, "disagree": 0}, "on_each_pair's_order": {"agree": 6, "disagree": 0}, "mean_difference": -0.075, "mean_absolute_difference_as_percent_of_the_mean_size": 17.8, "mean_absolute_difference_in_changes_between_members_as_percent_of_their_mean_size": 439.4}}}, {"quantity": "the polar phase's d33 with its plane clamped, in pm/V", "methods_and_checks": ["DFT, for one domain at 0 K, from structures that the learned potential PET-MAD proposed. Each functional has its own relaxations. Signs are for an axis along the polarisation, as counted from the fluorite structure. This quantity wasn't checked against measurements in HfO2 or ZrO2."], "members": [{"member": "n = 0 (Hf16Zr16O64)", "r²SCAN+rVV10": -3.88, "r²SCAN": -3.48, "PBEsol": -3.82, "LDA": -4.16, "HSE06": -3.32}, {"member": "n = 1 (Zr16Hf15GeO64)", "r²SCAN+rVV10": -4.08, "r²SCAN": -3.76, "PBEsol": -4.02, "LDA": -4.3, "HSE06": -3.65}, {"member": "n = 2 (Hf15Zr15Ge2O64)", "note": "Its own record lists a doubt. The polar phase's softest strain has a modulus of 68 GPa in r²SCAN+rVV10, 55 GPa in r²SCAN, 66 GPa in PBEsol, 79 GPa in LDA and 48 GPa in HSE06, so the constants d that involve it are uncertain.", "r²SCAN+rVV10": -4.54, "r²SCAN": -4.55, "PBEsol": -4.41, "LDA": -4.48, "HSE06": -4.68}, {"member": "n = 3 (Zr15Hf14Ge3O64)", "note": "In HSE06 the polar cell lies 26% of the way from the pure phase to the tetragonal phase, so its piezoelectric constants can be far from an undistorted one's. The polar phase's softest strain has a modulus of 49 GPa in r²SCAN+rVV10, 31 GPa in r²SCAN, 50 GPa in PBEsol, 67 GPa in LDA and 18 GPa in HSE06, so the constants d that involve it are uncertain.", "r²SCAN+rVV10": -5.09, "r²SCAN": -6.2, "PBEsol": -4.64, "LDA": -4.56, "HSE06": -8.35}, {"member": "n = 6 (Hf13Zr13Ge6O64)", "note": "No value in r²SCAN+rVV10. It's unstable against some strain, so nothing that rests on its stiffness is given. In r²SCAN+rVV10 and PBEsol the polar cell lies 26 to 29% of the way from the pure phase to the monoclinic phase, so its piezoelectric constants can be far from an undistorted one's. In r²SCAN+rVV10 and PBEsol the polar cell would deform if it were wholly free.", "LDA": -4.29}, {"member": "n = 8 (Hf12Zr12Ge8O64)", "note": "No value in r²SCAN+rVV10. It relaxed to a structure nearer to the tetragonal phase."}, {"member": "n = 12 (Ge12Hf10Zr10O64)", "note": "No value in r²SCAN+rVV10. It relaxed to a structure nearer to the Pbcn phase."}], "agreement": {"margin": 0.05, "all methods": {"on_each_member's_sign": {"agree": 4, "disagree": 0}, "on_each_pair's_order": {"agree": 6, "disagree": 0}}, "r²SCAN+rVV10 against LDA": {"on_each_member's_sign": {"agree": 4, "disagree": 0}, "on_each_pair's_order": {"agree": 6, "disagree": 0}, "mean_difference": -0.0225, "mean_absolute_difference_as_percent_of_the_mean_size": 6.2, "mean_absolute_difference_in_changes_between_members_as_percent_of_their_mean_size": 196.4}, "r²SCAN against LDA": {"on_each_member's_sign": {"agree": 4, "disagree": 0}, "on_each_pair's_order": {"agree": 6, "disagree": 0}, "mean_difference": -0.122, "mean_absolute_difference_as_percent_of_the_mean_size": 16.7, "mean_absolute_difference_in_changes_between_members_as_percent_of_their_mean_size": 548.6}, "PBEsol against LDA": {"on_each_member's_sign": {"agree": 4, "disagree": 0}, "on_each_pair's_order": {"agree": 6, "disagree": 0}, "mean_difference": 0.153, "mean_absolute_difference_as_percent_of_the_mean_size": 4.4, "mean_absolute_difference_in_changes_between_members_as_percent_of_their_mean_size": 106.5}, "HSE06 against LDA": {"on_each_member's_sign": {"agree": 4, "disagree": 0}, "on_each_pair's_order": {"agree": 6, "disagree": 0}, "mean_difference": -0.625, "mean_absolute_difference_as_percent_of_the_mean_size": 31.3, "mean_absolute_difference_in_changes_between_members_as_percent_of_their_mean_size": 1068.1}}}, {"quantity": "the tetragonal phase's mean static permittivity", "methods_and_checks": ["DFT, for one domain at 0 K, from structures that the learned potential PET-MAD proposed. Each functional has its own relaxations. Against measurements, the static permittivity of stress-free cells in r²SCAN+rVV10 had errors of −31 to +145% (8 values) in HfO2 and its alloys and −11 to +27% (6 values) in ZrO2 and its alloys."], "members": [{"member": "n = 0 (Hf16Zr16O64)", "r²SCAN+rVV10": 60.2, "r²SCAN": 77.3, "PBEsol": 63.4, "LDA": 46.2, "HSE06": 62.9}, {"member": "n = 1 (Zr16Hf15GeO64)", "r²SCAN+rVV10": 50.0, "r²SCAN": 64.1, "PBEsol": 51.3, "LDA": 38.0, "HSE06": 53.9}, {"member": "n = 2 (Hf15Zr15Ge2O64)", "note": "In HSE06 the tetragonal cell has distorted with the cell's own period, and only 77% of the Hf and Zr that could have eight bonds keep them. That can halve its permittivity. The other methods are in a less distorted form. In r²SCAN+rVV10 the tetragonal cell would deform if it were wholly free, so its permittivity is only that of a held cell. The other methods weren't tested for that.", "PBEsol": 53.5, "LDA": 37.7, "HSE06": 67.3}, {"member": "n = 3 (Zr15Hf14Ge3O64)", "note": "In r²SCAN+rVV10, r²SCAN and HSE06 the tetragonal cell has distorted with the cell's own period, and only 66 to 72% of the Hf and Zr that could have eight bonds keep them. That can halve its permittivity. The other methods are in a less distorted form.", "r²SCAN+rVV10": 43.6, "r²SCAN": 38.0, "PBEsol": 49.5, "LDA": 30.8, "HSE06": 35.7}, {"member": "n = 6 (Hf13Zr13Ge6O64)", "note": "In every method the tetragonal cell has distorted with the cell's own period, and only 42 to 58% of the Hf and Zr that could have eight bonds keep them. That can halve its permittivity.", "r²SCAN+rVV10": 28.4, "r²SCAN": 27.7, "PBEsol": 29.5, "LDA": 32.7, "HSE06": 26.2}, {"member": "n = 8 (Hf12Zr12Ge8O64)", "note": "In every method the tetragonal cell has distorted with the cell's own period, and only 29 to 50% of the Hf and Zr that could have eight bonds keep them. That can halve its permittivity. In r²SCAN+rVV10 the tetragonal cell would deform if it were wholly free, so its permittivity is only that of a held cell. The other methods weren't tested for that. The tetragonal phase's atoms moved further after its cell was relaxed, which leaves a stress of 0.6 GPa in LDA.", "PBEsol": 30.8, "LDA": 30.7, "HSE06": 26.0}, {"member": "n = 12 (Ge12Hf10Zr10O64)", "note": "No value in r²SCAN+rVV10. It relaxed to a structure nearer to the Pbcn phase."}]}, {"quantity": "the monoclinic phase's mean static permittivity", "methods_and_checks": ["DFT, for one domain at 0 K, from structures that the learned potential PET-MAD proposed. Each functional has its own relaxations. Against measurements, the static permittivity of stress-free cells in r²SCAN+rVV10 had errors of −31 to +145% (8 values) in HfO2 and its alloys and −11 to +27% (6 values) in ZrO2 and its alloys."], "members": [{"member": "n = 0 (Hf16Zr16O64)", "r²SCAN+rVV10": 18.5, "r²SCAN": 18.8, "PBEsol": 19.4, "LDA": 18.5, "HSE06": 18.1}, {"member": "n = 1 (Zr16Hf15GeO64)", "r²SCAN+rVV10": 18.6, "r²SCAN": 19.0, "PBEsol": 19.5, "LDA": 18.5, "HSE06": 18.3}, {"member": "n = 2 (Hf15Zr15Ge2O64)", "r²SCAN+rVV10": 18.6, "r²SCAN": 19.1, "PBEsol": 19.4, "LDA": 18.5, "HSE06": 18.5}, {"member": "n = 3 (Zr15Hf14Ge3O64)", "r²SCAN+rVV10": 18.8, "r²SCAN": 19.2, "PBEsol": 19.4, "LDA": 18.4, "HSE06": 18.4}, {"member": "n = 6 (Hf13Zr13Ge6O64)", "note": "In r²SCAN+rVV10, r²SCAN and HSE06 the monoclinic cell lies 26 to 27% of the way from the pure phase to the polar phase, so its permittivity can be far from an undistorted one's.", "r²SCAN+rVV10": 18.7, "r²SCAN": 18.6, "PBEsol": 19.2, "LDA": 18.5, "HSE06": 17.9}, {"member": "n = 8 (Hf12Zr12Ge8O64)", "note": "In every method the monoclinic cell lies 27 to 33% of the way from the pure phase to the polar phase, so its permittivity can be far from an undistorted one's.", "r²SCAN+rVV10": 21.4, "r²SCAN": 21.0, "PBEsol": 21.5, "LDA": 20.2, "HSE06": 20.1}, {"member": "n = 12 (Ge12Hf10Zr10O64)", "note": "No value in r²SCAN+rVV10. It relaxed to a structure nearer to the Pbcn phase."}], "agreement": {"margin": 0.2, "all methods": {"on_each_member's_sign": {"agree": 6, "disagree": 0}, "on_each_pair's_order": {"agree": 5, "disagree": 0, "too_close_to_tell": 10}}, "r²SCAN against r²SCAN+rVV10": {"on_each_member's_sign": {"agree": 6, "disagree": 0}, "on_each_pair's_order": {"agree": 6, "disagree": 0, "too_close_to_tell": 9}, "mean_difference": 0.183, "mean_absolute_difference_as_percent_of_the_mean_size": 1.8, "mean_absolute_difference_in_changes_between_members_as_percent_of_their_mean_size": 40.1}, "PBEsol against r²SCAN+rVV10": {"on_each_member's_sign": {"agree": 6, "disagree": 0}, "on_each_pair's_order": {"agree": 5, "disagree": 0, "too_close_to_tell": 10}, "mean_difference": 0.633, "mean_absolute_difference_as_percent_of_the_mean_size": 3.3, "mean_absolute_difference_in_changes_between_members_as_percent_of_their_mean_size": 35.5}, "LDA against r²SCAN+rVV10": {"on_each_member's_sign": {"agree": 6, "disagree": 0}, "on_each_pair's_order": {"agree": 5, "disagree": 0, "too_close_to_tell": 10}, "mean_difference": -0.333, "mean_absolute_difference_as_percent_of_the_mean_size": 1.7, "mean_absolute_difference_in_changes_between_members_as_percent_of_their_mean_size": 46.1}, "HSE06 against r²SCAN+rVV10": {"on_each_member's_sign": {"agree": 6, "disagree": 0}, "on_each_pair's_order": {"agree": 6, "disagree": 0, "too_close_to_tell": 9}, "mean_difference": -0.55, "mean_absolute_difference_as_percent_of_the_mean_size": 2.9, "mean_absolute_difference_in_changes_between_members_as_percent_of_their_mean_size": 49.3}}}]}